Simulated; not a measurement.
{"formula": "KCaCuH4", "space_group": "P2_1/m", "property": "band gap", "method": {"name": "HSE06, without phonons or spin–orbit coupling, but for the values that name the coupling", "program": "dft", "known_error": "In our tests on 80 compounds of Cu or Ag, HSE06 missed the measured gap by 0.35 eV on average, and was usually too narrow."}, "notes": ["HSE06's band edges were sought on its k-mesh, at points where the ground state's bands lie at or near their edges, and where its own levels pointed to a narrower gap. So a place that symmetry doesn't fix is usually taken from those bands, and is only rough.", "Coordinates of k are in the reciprocal axes of the conventional cell."], "structure": {"cell": {"a": 5.214, "b": 5.3, "c": 7.406, "beta": 97.08}, "sites": [["K", "2e", 0.2386, 0.25, 0.3994], ["Ca", "2e", 0.7194, 0.25, 0.9801], ["Cu", "2e", 0.2002, 0.25, 0.8153], ["H", "2e", 0.1888, 0.25, 0.033], ["H", "2e", 0.9155, 0.25, 0.7058], ["H", "4f", 0.3814, 0.0119, 0.7792]], "relaxed_in": "r²SCAN", "starting_structure": "a calculated one from the Alexandria database"}, "values": {"band_gap_eV": 3.79, "gap_type": "indirect", "valence_top_at": "near k = (0.4, 0.2, 0)", "conduction_bottom_at": "near k = (0.33, 0.33, 0)", "least_direct_gap_eV": 3.84, "least_direct_gap_at": "near k = (0.35, 0.31, −0.03)", "band_gap_with_spin_orbit_eV": 3.79}, "ground_state": {"method": "r²SCAN", "program": "dft", "energy_above_hull_meV_per_atom": 0, "band_gap_eV": 2.93, "magnetic_order": "none"}, "notes_on_the_results": {"notes": ["At their nearest, the two edges' k-points lie 0.18 Å⁻¹ apart.", "Spin–orbit coupling doesn't change the gap in r²SCAN on this structure, and so is taken not to change HSE06's."]}, "run_times": {"this_property": ["HSE06 single point with band energies (14 atoms, 54 k-points, bands at 9 k-points): 14 s on 16 vCPUs (AMD EPYC).", "r²SCAN+SOC single point with band energies (14 atoms, 48 k-points, with a search for the band edges over many further k-points): 10 s on 16 vCPUs (AMD EPYC).", "Together these used 6.4 vCPU-minutes.", "Of these, the runs added for a study of the band edges with spin–orbit coupling (methods run: r²SCAN+SOC) used 2.7 vCPU-minutes.", "A calculation may also rest on runs that weren't added for it."]}}